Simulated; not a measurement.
{"pair": "Ge–Y", "atomic_numbers": [32, 39], "series": ["Short-range repulsion between Ge and another atom", "Short-range repulsion between Y and another atom"], "about": "The energy of two neutral atoms as they're pushed together, over that of the separate atoms in the same method. It sets how an ion scatters and slows in plasma etching, sputtering and implantation. Each value is that of the lowest electronic state found with the nuclei at rest. A real collision can be too fast to stay in that state, and can eject electrons, and in a solid the neighbours change the last few eV.", "method": "All-electron calculations in PySCF, spin-unrestricted, with scalar relativity (spin-free X2C), Gaussian nuclei, density fitting and no spin–orbit coupling. The basis is Dyall's uncontracted all-electron triple-zeta one, to which we added even-tempered diffuse functions, and d and f functions in its gaps. It has no counterpoise correction. Of the functionals, r²SCAN is the main one, and only ωB97M-V has a term for dispersion.", "search": "At each distance r²SCAN searched the spins and the numbers of filled σ, π, δ and φ orbitals, in the like double-zeta basis, with real orbitals and the symmetry C2v. It moved one electron at a time, tried the neighbouring distances' configurations and orbitals, and tried opposite spins on the two atoms. The other methods ranked up to twelve of its configurations within 2 eV of its lowest, in that basis. Its own lowest few and each of theirs were then run in the triple-zeta basis, where each method gives its lowest. They all start from r²SCAN's orbitals, so they can miss a state that it puts higher or lacks, as where Hartree–Fock would part the two spins further, or slide into another of the same symmetry. No solution's stability was tested, so one may be a saddle point, and too high. For each free atom, up to eight within 2 eV were run in every method. A d-block atom was also run from every high-spin filling of its s and d orbitals, and of their hybrids. Under about 100 eV, Hartree–Fock then made a like search of its own for the pair, and gives the lower of its two results. MP2 and CCSD(T) weren't run on that search's states.", "correlated_methods": "CCSD(T) is unrestricted MP2 in the triple-zeta basis, plus the difference between CCSD(T) and MP2 in the double-zeta one, without its highest empty orbitals. For the pair it's the lowest over the configurations that are lowest in r²SCAN, ωB97M-V or MP2. A run with an amplitude over 0.6 has broken down, and isn't counted, for the pair or for an atom. CCSD(T) also needs the same Hartree–Fock determinant in both bases. So under 100 eV it isn't given where a jump in the difference between their MP2 correlation energies suggests otherwise, as at about 0.2% of points. MP2 and CCSD(T) correlate the outer 25 of the 71 electrons, and are given only at distances where a gap still lies between those and the rest. In MP2 tests of four heavy pairs that freeze shallow shells, that raised the repulsion by up to 4% at 20 to 110 eV, and by up to 16% at a few eV.", "formulas": "ZBL, Kr–C and Molière aren't calculations of this pair. They're the general screened Coulomb formulas that simulators of sputtering and implantation use, with the last two on Firsov's screening length, as in SDTrimSP's manual (Mutzke et al., report IPP 2019-02).", "numerical_checks": "A sample of 89 pairs was searched again, about twice as widely. Atoms with open d shells are the hardest to search, and there is one such atom in 39 of those pairs, and two in 14. Of the sample's 1845 distances, the second search was over 0.05 eV lower at 5 (at worst by 0.08 eV, for Mg–La at 2.2 Å, or 4% of its energy of 2.11 eV), and the first at 4 (at worst by 0.12 eV, for Br–Zr at 2 Å, or 7.1% of its energy of -1.67 eV). At 24 test geometries of 12 pairs, a much finer grid, exact integrals on the same density, and dropping fewer nearly dependent functions each moved r²SCAN's repulsion by at most 0.004 eV, and at most 0.7%.", "lab_check": "This sort of pair hasn't been checked against measurements, which we have only for pairs of noble gases. Pairs of noble gases missed our check against 26 curves of 14 pairs, which were fitted to the scattering of fast beams between 1954 and 1974, and mostly come from one review (Leonas, Sov. Phys. Usp. 15, 266 (1973)). At the middles of those curves, from 0.4 to 78 eV, r²SCAN's closest approach is off by a mean 5.4% (the mark was 5%, the signed mean is +3.7% and the worst 13%), CCSD(T)'s by 5.4% and the ZBL formula's by 9.7%. In its changes between pairs, of a mean 0.61 Å, r²SCAN is off by 21% (the mark was a third), with the right sign in 219 of the 222 over 0.1 Å.", "doubts": ["Some of these results are doubtful; see the notes after them."], "free_atoms_in_r²SCAN": {"Ge": {"spin": 2, "highest_filled_level_eV": -4.69}, "Y": {"spin": 1, "highest_filled_level_eV": -3.2}}, "energies_eV": [{"distance_Å": 0.3, "r²SCAN": 8009.1, "LDA": 7990.0, "PBE0": 8004.4, "ωB97M-V": 8009.6, "Hartree–Fock": 8015.9, "ZBL": 8112.3, "Kr–C": 7943.3, "Molière": 8302.2}, {"distance_Å": 0.35, "r²SCAN": 5401.6, "LDA": 5386.1, "PBE0": 5399.4, "ωB97M-V": 5403.5, "Hartree–Fock": 5413.0, "ZBL": 5467.4, "Kr–C": 5368.1, "Molière": 5850.9}, {"distance_Å": 0.4, "r²SCAN": 3753.6, "LDA": 3739.9, "PBE0": 3751.3, "ωB97M-V": 3755.1, "Hartree–Fock": 3762.9, "MP2": 3759.8, "CCSD(T)": 3760.3, "ZBL": 3811.8, "Kr–C": 3743.3, "Molière": 4255.6}, {"distance_Å": 0.45, "r²SCAN": 2676.5, "LDA": 2665.3, "PBE0": 2674.5, "ωB97M-V": 2677.9, "Hartree–Fock": 2683.7, "MP2": 2681.0, "CCSD(T)": 2681.7, "ZBL": 2730.8, "Kr–C": 2676.8, "Molière": 3166.2}, {"distance_Å": 0.5, "r²SCAN": 1974.0, "LDA": 1964.6, "PBE0": 1972.5, "ωB97M-V": 1975.4, "Hartree–Fock": 1980.7, "MP2": 1977.8, "CCSD(T)": 1978.5, "ZBL": 2000.3, "Kr–C": 1954.7, "Molière": 2395.4}, {"distance_Å": 0.6, "r²SCAN": 1087.0, "LDA": 1080.7, "PBE0": 1086.4, "ωB97M-V": 1088.6, "Hartree–Fock": 1092.0, "MP2": 1088.6, "CCSD(T)": 1089.4, "ZBL": 1130.5, "Kr–C": 1096.2, "Molière": 1420.2}, {"distance_Å": 0.7, "r²SCAN": 605.5, "LDA": 601.1, "PBE0": 605.4, "ωB97M-V": 607.1, "Hartree–Fock": 609.4, "MP2": 605.9, "CCSD(T)": 606.7, "ZBL": 673.3, "Kr–C": 647.8, "Molière": 869.7}, {"distance_Å": 0.8, "r²SCAN": 361.7, "LDA": 358.2, "PBE0": 361.9, "ωB97M-V": 363.1, "Hartree–Fock": 365.8, "MP2": 361.8, "CCSD(T)": 362.7, "ZBL": 416.9, "Kr–C": 398.0, "Molière": 544.5}, {"distance_Å": 0.9, "r²SCAN": 228.3, "LDA": 225.3, "PBE0": 228.6, "ωB97M-V": 229.5, "Hartree–Fock": 232.9, "MP2": 228.4, "CCSD(T)": 229.4, "ZBL": 266.0, "Kr–C": 251.7, "Molière": 346.6}, {"distance_Å": 1.0, "r²SCAN": 148.7, "LDA": 146.1, "PBE0": 149.1, "ωB97M-V": 149.9, "Hartree–Fock": 153.6, "MP2": 148.9, "CCSD(T)": 150.1, "ZBL": 174.1, "Kr–C": 162.8, "Molière": 223.4}, {"distance_Å": 1.1, "r²SCAN": 98.11, "LDA": 95.8, "PBE0": 98.49, "ωB97M-V": 99.19, "Hartree–Fock": 102.9, "MP2": 98.36, "CCSD(T)": 99.49, "ZBL": 116.3, "Kr–C": 107.1, "Molière": 145.4}, {"distance_Å": 1.2, "r²SCAN": 64.85, "LDA": 62.83, "PBE0": 65.22, "ωB97M-V": 65.84, "Hartree–Fock": 69.3, "MP2": 65.15, "CCSD(T)": 66.21, "ZBL": 79.23, "Kr–C": 71.32, "Molière": 95.47}, {"distance_Å": 1.3, "r²SCAN": 42.68, "LDA": 40.69, "PBE0": 42.96, "ωB97M-V": 43.46, "Hartree–Fock": 46.55, "MP2": 42.83, "CCSD(T)": 43.69, "ZBL": 54.89, "Kr–C": 48.0, "Molière": 63.11}, {"distance_Å": 1.4, "r²SCAN": 27.79, "LDA": 26.03, "PBE0": 28.05, "ωB97M-V": 28.51, "Hartree–Fock": 31.35, "MP2": 28.0, "CCSD(T)": 28.73, "ZBL": 38.63, "Kr–C": 32.57, "Molière": 41.97}, {"distance_Å": 1.5, "r²SCAN": 17.89, "LDA": 16.3, "PBE0": 18.13, "ωB97M-V": 18.55, "Hartree–Fock": 21.17, "MP2": 18.12, "CCSD(T)": 18.76, "ZBL": 27.58, "Kr–C": 22.24, "Molière": 28.06}, {"distance_Å": 1.6, "r²SCAN": 11.26, "LDA": 9.826, "PBE0": 11.49, "ωB97M-V": 11.88, "Hartree–Fock": 14.32, "MP2": 11.49, "CCSD(T)": 12.05, "ZBL": 19.96, "Kr–C": 15.27, "Molière": 18.84}, {"distance_Å": 1.8, "r²SCAN": 3.631, "LDA": 2.53, "PBE0": 3.889, "ωB97M-V": 4.255, "Hartree–Fock": 6.421, "MP2": 3.912, "CCSD(T)": 4.353, "ZBL": 10.82, "Kr–C": 7.296, "Molière": 8.589}, {"distance_Å": 2.0, "r²SCAN": 0.004, "LDA": -0.897, "PBE0": 0.271, "ωB97M-V": 0.694, "Hartree–Fock": 2.688, "MP2": 0.391, "CCSD(T)": 0.701, "ZBL": 6.098, "Kr–C": 3.534, "Molière": 3.965}, {"distance_Å": 2.2, "r²SCAN": -1.487, "LDA": -2.297, "PBE0": -1.228, "ωB97M-V": -0.752, "Hartree–Fock": 0.614, "MP2": -1.024, "CCSD(T)": -0.879, "ZBL": 3.547, "Kr–C": 1.73, "Molière": 1.849}], "closest_approach": {"about": "The turning point of a head-on collision with that energy in the centre-of-mass frame, by interpolating each method's energies.", "values": [{"energy_eV": 1, "distance_Å": {"r²SCAN": 1.926, "LDA": 1.87, "PBE0": 1.943, "ωB97M-V": 1.974, "Hartree–Fock": 2.143, "MP2": 1.95, "CCSD(T)": 1.976, "ZBL": 2.703, "Kr–C": 2.355, "Molière": 2.363}, "formulas'_errors_in_%_of_r²SCAN's_distance": {"ZBL": 40.3, "Kr–C": 22.3, "Molière": 22.7}, "of_the_methods_but_Hartree–Fock": {"spread_in_%_of_r²SCAN's_distance": 5.5, "against_ZBL": "all stop the atoms closer together"}}, {"energy_eV": 3, "distance_Å": {"r²SCAN": 1.825, "LDA": 1.781, "PBE0": 1.837, "ωB97M-V": 1.854, "Hartree–Fock": 1.979, "MP2": 1.838, "CCSD(T)": 1.857, "ZBL": 2.264, "Kr–C": 2.046, "Molière": 2.073}, "formulas'_errors_in_%_of_r²SCAN's_distance": {"ZBL": 24.0, "Kr–C": 12.1, "Molière": 13.6}, "of_the_methods_but_Hartree–Fock": {"spread_in_%_of_r²SCAN's_distance": 4.2, "against_ZBL": "all stop the atoms closer together"}}, {"energy_eV": 10, "distance_Å": {"r²SCAN": 1.624, "LDA": 1.597, "PBE0": 1.629, "ωB97M-V": 1.637, "Hartree–Fock": 1.691, "MP2": 1.629, "CCSD(T)": 1.64, "ZBL": 1.827, "Kr–C": 1.714, "Molière": 1.761}, "formulas'_errors_in_%_of_r²SCAN's_distance": {"ZBL": 12.5, "Kr–C": 5.5, "Molière": 8.4}, "of_the_methods_but_Hartree–Fock": {"spread_in_%_of_r²SCAN's_distance": 2.7, "against_ZBL": "all stop the atoms closer together"}}, {"energy_eV": 30, "distance_Å": {"r²SCAN": 1.382, "LDA": 1.369, "PBE0": 1.384, "ωB97M-V": 1.388, "Hartree–Fock": 1.411, "MP2": 1.384, "CCSD(T)": 1.39, "ZBL": 1.475, "Kr–C": 1.421, "Molière": 1.483}, "formulas'_errors_in_%_of_r²SCAN's_distance": {"ZBL": 6.7, "Kr–C": 2.8, "Molière": 7.3}, "of_the_methods_but_Hartree–Fock": {"spread_in_%_of_r²SCAN's_distance": 1.5, "against_ZBL": "all stop the atoms closer together"}}, {"energy_eV": 100, "distance_Å": {"r²SCAN": 1.095, "LDA": 1.09, "PBE0": 1.096, "ωB97M-V": 1.098, "Hartree–Fock": 1.107, "MP2": 1.096, "CCSD(T)": 1.099, "ZBL": 1.139, "Kr–C": 1.117, "Molière": 1.189}, "formulas'_errors_in_%_of_r²SCAN's_distance": {"ZBL": 4.0, "Kr–C": 1.9, "Molière": 8.5}, "of_the_methods_but_Hartree–Fock": {"spread_in_%_of_r²SCAN's_distance": 0.8, "against_ZBL": "all stop the atoms closer together"}}, {"energy_eV": 300, "distance_Å": {"r²SCAN": 0.84, "LDA": 0.837, "PBE0": 0.84, "ωB97M-V": 0.84, "Hartree–Fock": 0.843, "MP2": 0.84, "CCSD(T)": 0.84, "ZBL": 0.873, "Kr–C": 0.861, "Molière": 0.933}, "formulas'_errors_in_%_of_r²SCAN's_distance": {"ZBL": 3.9, "Kr–C": 2.6, "Molière": 11.1}, "of_the_methods_but_Hartree–Fock": {"spread_in_%_of_r²SCAN's_distance": 0.4, "against_ZBL": "all stop the atoms closer together"}}, {"energy_eV": 1000, "distance_Å": {"r²SCAN": 0.614, "LDA": 0.613, "PBE0": 0.614, "ωB97M-V": 0.614, "Hartree–Fock": 0.615, "MP2": 0.614, "CCSD(T)": 0.614, "ZBL": 0.623, "Kr–C": 0.617, "Molière": 0.671}, "formulas'_errors_in_%_of_r²SCAN's_distance": {"ZBL": 1.4, "Kr–C": 0.4, "Molière": 9.3}, "of_the_methods_but_Hartree–Fock": {"spread_in_%_of_r²SCAN's_distance": 0.2, "against_ZBL": "all stop the atoms closer together"}}, {"energy_eV": 3000, "distance_Å": {"r²SCAN": 0.4326, "LDA": 0.432, "PBE0": 0.4325, "ωB97M-V": 0.4327, "Hartree–Fock": 0.433, "MP2": 0.4328, "CCSD(T)": 0.4328, "ZBL": 0.4355, "Kr–C": 0.4326, "Molière": 0.4595}, "formulas'_errors_in_%_of_r²SCAN's_distance": {"ZBL": 0.7, "Kr–C": 0.0, "Molière": 6.2}, "of_the_methods_but_Hartree–Fock": {"spread_in_%_of_r²SCAN's_distance": 0.2, "against_ZBL": "all stop the atoms closer together"}}]}, "momentum_transfer_cross_section": {"about": "The classical scattering integral of 1 − cos θ over the impact area, at that energy in the centre-of-mass frame, by our own quadrature. A calculated curve counts only where it's positive, so the pair's attraction is left out. The nuclear stopping is the energy that the moving atom loses to one at rest, integrated over the impact area, and so is that area times half its loss in a head-on collision. It's for the elements' mean masses, and leaves out electronic stopping.", "values": [{"energy_eV": 100, "area_Å²": {"r²SCAN": 4.41, "LDA": 4.36, "PBE0": 4.42, "ωB97M-V": 4.43, "MP2": 4.42, "CCSD(T)": 4.44, "ZBL": 4.76, "Kr–C": 4.55, "Molière": 5.08}, "formulas'_errors_in_%_of_r²SCAN's_area": {"ZBL": 7.9, "Kr–C": 3.1, "Molière": 15.2}, "nuclear_stopping": {"Ge on Y": {"energy_in_the_laboratory_eV": 182, "eV_Å²": {"r²SCAN": 397.0, "ZBL": 428.0}}, "Y on Ge": {"energy_in_the_laboratory_eV": 222, "eV_Å²": {"r²SCAN": 486.0, "ZBL": 524.0}}}}, {"energy_eV": 300, "area_Å²": {"r²SCAN": 2.68, "LDA": 2.66, "PBE0": 2.68, "ωB97M-V": 2.69, "MP2": 2.68, "CCSD(T)": 2.69, "ZBL": 2.87, "Kr–C": 2.79, "Molière": 3.23}, "formulas'_errors_in_%_of_r²SCAN's_area": {"ZBL": 7.0, "Kr–C": 4.1, "Molière": 20.6}, "nuclear_stopping": {"Ge on Y": {"energy_in_the_laboratory_eV": 545, "eV_Å²": {"r²SCAN": 723.0, "ZBL": 774.0}}, "Y on Ge": {"energy_in_the_laboratory_eV": 667, "eV_Å²": {"r²SCAN": 886.0, "ZBL": 948.0}}}}, {"energy_eV": 1000, "area_Å²": {"r²SCAN": 1.44, "LDA": 1.44, "PBE0": 1.44, "ωB97M-V": 1.44, "MP2": 1.44, "CCSD(T)": 1.44, "ZBL": 1.52, "Kr–C": 1.49, "Molière": 1.77}, "formulas'_errors_in_%_of_r²SCAN's_area": {"ZBL": 5.5, "Kr–C": 3.4, "Molière": 22.6}, "nuclear_stopping": {"Ge on Y": {"energy_in_the_laboratory_eV": 1817, "eV_Å²": {"r²SCAN": 1300.0, "ZBL": 1370.0}}, "Y on Ge": {"energy_in_the_laboratory_eV": 2224, "eV_Å²": {"r²SCAN": 1590.0, "ZBL": 1670.0}}}}, {"energy_eV": 3000, "area_Å²": {"r²SCAN": 0.766, "LDA": 0.764, "PBE0": 0.766, "ωB97M-V": 0.766, "MP2": 0.767, "CCSD(T)": 0.767, "ZBL": 0.777, "Kr–C": 0.765, "Molière": 0.889}, "formulas'_errors_in_%_of_r²SCAN's_area": {"ZBL": 1.4, "Kr–C": -0.1, "Molière": 16.1}, "nuclear_stopping": {"Ge on Y": {"energy_in_the_laboratory_eV": 5451, "eV_Å²": {"r²SCAN": 2070.0, "ZBL": 2100.0}}, "Y on Ge": {"energy_in_the_laboratory_eV": 6672, "eV_Å²": {"r²SCAN": 2530.0, "ZBL": 2570.0}}}}]}, "electronic_states": {"about": "In r²SCAN. The screening is the energy as a share of the bare nuclei's repulsion. The spin is the excess of electrons with one spin over those with the other, or 2S. Where S² is well over S(S + 1), the determinant mixes several spin states, and its spin needn't be the true ground state's. Other methods' spins are given where their lowest configuration's differs. A dipole is positive if the second atom's end is. The next configuration's energy is over the lowest's, and is given only where one that was run lies within 1 eV. It has to differ in its numbers of σ, π, δ or φ electrons, or of doubly filled orbitals.", "values": [{"distance_Å": 0.3, "screening": 0.134, "electrons": "28 σ, 31 π, 12 δ", "spin": 1, "S²": 0.75, "highest_filled_level_eV": -3.42, "dipole_D": 0.93, "spin_in_other_methods": {"Hartree–Fock": 3}, "next_configuration_eV": 0.76, "starts_tried": 8}, {"distance_Å": 0.35, "screening": 0.105, "electrons": "28 σ, 31 π, 12 δ", "spin": 1, "S²": 0.76, "highest_filled_level_eV": -2.89, "dipole_D": -0.6, "spin_in_other_methods": {"Hartree–Fock": 3}, "next_configuration_eV": 0.67, "starts_tried": 11}, {"distance_Å": 0.4, "screening": 0.0835, "electrons": "28 σ, 31 π, 12 δ", "spin": 1, "S²": 1.07, "highest_filled_level_eV": -2.52, "dipole_D": 1.93, "spin_in_other_methods": {"Hartree–Fock": 3}, "next_configuration_eV": 0.28, "starts_tried": 14}, {"distance_Å": 0.45, "screening": 0.067, "electrons": "28 σ, 31 π, 12 δ", "spin": 1, "S²": 0.75, "highest_filled_level_eV": -3.28, "dipole_D": 3.0, "starts_tried": 14}, {"distance_Å": 0.5, "screening": 0.0549, "electrons": "28 σ, 31 π, 12 δ", "spin": 1, "S²": 0.76, "highest_filled_level_eV": -3.88, "dipole_D": 2.53, "starts_tried": 16}, {"distance_Å": 0.6, "screening": 0.0363, "electrons": "30 σ, 31 π, 10 δ", "spin": 3, "S²": 3.76, "highest_filled_level_eV": -3.26, "dipole_D": 3.67, "next_configuration_eV": 0.05, "starts_tried": 23}, {"distance_Å": 0.7, "screening": 0.0236, "electrons": "30 σ, 31 π, 10 δ", "spin": 3, "S²": 3.76, "highest_filled_level_eV": -3.45, "dipole_D": 3.71, "next_configuration_eV": 0.37, "starts_tried": 24}, {"distance_Å": 0.8, "screening": 0.0161, "electrons": "30 σ, 32 π, 9 δ", "spin": 1, "S²": 0.75, "highest_filled_level_eV": -4.08, "dipole_D": 4.75, "spin_in_other_methods": {"Hartree–Fock": 3}, "next_configuration_eV": 0.18, "starts_tried": 18}, {"distance_Å": 0.9, "screening": 0.0114, "electrons": "30 σ, 32 π, 9 δ", "spin": 1, "S²": 0.75, "highest_filled_level_eV": -3.86, "dipole_D": 5.01, "next_configuration_eV": 0.7, "starts_tried": 15}, {"distance_Å": 1.0, "screening": 0.00828, "electrons": "30 σ, 32 π, 9 δ", "spin": 1, "S²": 0.75, "highest_filled_level_eV": -3.42, "dipole_D": 5.11, "starts_tried": 15}, {"distance_Å": 1.1, "screening": 0.00601, "electrons": "30 σ, 32 π, 9 δ", "spin": 1, "S²": 0.75, "highest_filled_level_eV": -3.01, "dipole_D": 5.13, "next_configuration_eV": 0.76, "starts_tried": 14}, {"distance_Å": 1.2, "screening": 0.00433, "electrons": "30 σ, 32 π, 9 δ", "spin": 1, "S²": 0.75, "highest_filled_level_eV": -2.66, "dipole_D": 5.13, "next_configuration_eV": 0.25, "starts_tried": 17}, {"distance_Å": 1.3, "screening": 0.00309, "electrons": "31 σ, 32 π, 8 δ", "spin": 1, "S²": 0.75, "highest_filled_level_eV": -3.45, "dipole_D": 1.71, "next_configuration_eV": 0.18, "starts_tried": 17}, {"distance_Å": 1.4, "screening": 0.00217, "electrons": "31 σ, 32 π, 8 δ", "spin": 1, "S²": 0.75, "highest_filled_level_eV": -3.48, "dipole_D": 1.87, "next_configuration_eV": 0.53, "starts_tried": 14}, {"distance_Å": 1.5, "screening": 0.00149, "electrons": "31 σ, 32 π, 8 δ", "spin": 1, "S²": 0.75, "highest_filled_level_eV": -3.52, "dipole_D": 1.87, "next_configuration_eV": 0.8, "starts_tried": 14}, {"distance_Å": 1.6, "screening": 0.001, "electrons": "31 σ, 32 π, 8 δ", "spin": 1, "S²": 0.75, "highest_filled_level_eV": -3.56, "dipole_D": 1.61, "starts_tried": 14}, {"distance_Å": 1.8, "screening": 0.000364, "electrons": "31 σ, 32 π, 8 δ", "spin": 1, "S²": 0.76, "highest_filled_level_eV": -3.61, "dipole_D": 2.06, "starts_tried": 14}, {"distance_Å": 2.0, "screening": 3.95e-07, "electrons": "31 σ, 32 π, 8 δ", "spin": 1, "S²": 0.77, "highest_filled_level_eV": -3.92, "dipole_D": 3.96, "next_configuration_eV": 0.69, "starts_tried": 15}, {"distance_Å": 2.2, "screening": -0.000182, "electrons": "31 σ, 32 π, 8 δ", "spin": 1, "S²": 0.78, "highest_filled_level_eV": -3.7, "dipole_D": 5.15, "next_configuration_eV": 0.19, "starts_tried": 22}]}, "convergence_with_the_basis": [{"distance_Å": 0.45, "r²SCAN_eV": {"double_zeta": 2701.3, "triple_zeta": 2676.5, "quadruple_zeta": 2673.0}, "triple_over_quadruple_in_%": 0.1}, {"distance_Å": 0.8, "r²SCAN_eV": {"double_zeta": 363.5, "triple_zeta": 361.7, "quadruple_zeta": 360.6}, "triple_over_quadruple_in_%": 0.3}, {"distance_Å": 1.4, "r²SCAN_eV": {"double_zeta": 27.86, "triple_zeta": 27.79, "quadruple_zeta": 27.65}, "triple_over_quadruple_in_%": 0.5}, {"distance_Å": 1.8, "r²SCAN_eV": {"double_zeta": 3.627, "triple_zeta": 3.631, "quadruple_zeta": 3.603}, "triple_over_quadruple_in_%": 0.8}], "against_VASP": {"about": "How close VASP's PAW files can come. These are other runs than those above: r²SCAN without spin and with Fermi smearing of 0.3 eV, for the pair and its atoms, so that both codes treat spin and occupations alike. The values are free energies. VASP had its PBE-made files, a cubic box of 11 Å and the stated cutoff. Its error is against PySCF with all electrons, and includes those of its frozen cores, its overlapping spheres, its cutoff and its box, and that of PySCF's basis. The box's reached 3.5% in tests with Cs, at 3 eV. VASP's error is given as a percentage only where the all-electron repulsion is over 3 eV. A null is a run that didn't converge or finish, as VASP's may not where its spheres overlap far.", "values": [{"distance_Å": 1.0, "all_electrons_eV": 148.7, "VASP_eV": {"Ge and Y_sv at 400 eV": 98.97, "Ge_d and Y_sv at 400 eV": 168.9, "Ge_sv_GW and Y_sv_GW at 900 eV": 193.5}, "error_in_%": {"Ge and Y_sv at 400 eV": -33.4, "Ge_d and Y_sv at 400 eV": 13.6, "Ge_sv_GW and Y_sv_GW at 900 eV": 30.1}}, {"distance_Å": 1.1, "all_electrons_eV": 97.99, "VASP_eV": {"Ge and Y_sv at 400 eV": 68.39, "Ge_d and Y_sv at 400 eV": 105.9, "Ge_sv_GW and Y_sv_GW at 900 eV": 116.9}, "error_in_%": {"Ge and Y_sv at 400 eV": -30.2, "Ge_d and Y_sv at 400 eV": 8.0, "Ge_sv_GW and Y_sv_GW at 900 eV": 19.3}}, {"distance_Å": 1.2, "all_electrons_eV": 64.6, "VASP_eV": {"Ge and Y_sv at 400 eV": 47.57, "Ge_d and Y_sv at 400 eV": 67.79, "Ge_sv_GW and Y_sv_GW at 900 eV": 71.8}, "error_in_%": {"Ge and Y_sv at 400 eV": -26.4, "Ge_d and Y_sv at 400 eV": 4.9, "Ge_sv_GW and Y_sv_GW at 900 eV": 11.1}}, {"distance_Å": 1.3, "all_electrons_eV": 42.41, "VASP_eV": {"Ge and Y_sv at 400 eV": 33.45, "Ge_d and Y_sv at 400 eV": 43.64, "Ge_sv_GW and Y_sv_GW at 900 eV": 44.9}, "error_in_%": {"Ge and Y_sv at 400 eV": -21.1, "Ge_d and Y_sv at 400 eV": 2.9, "Ge_sv_GW and Y_sv_GW at 900 eV": 5.9}}, {"distance_Å": 1.4, "all_electrons_eV": 27.63, "VASP_eV": {"Ge and Y_sv at 400 eV": 23.56, "Ge_d and Y_sv at 400 eV": 27.86, "Ge_sv_GW and Y_sv_GW at 900 eV": 28.42}, "error_in_%": {"Ge and Y_sv at 400 eV": -14.7, "Ge_d and Y_sv at 400 eV": 0.8, "Ge_sv_GW and Y_sv_GW at 900 eV": 2.8}}, {"distance_Å": 1.5, "all_electrons_eV": 17.77, "VASP_eV": {"Ge and Y_sv at 400 eV": 16.3, "Ge_d and Y_sv at 400 eV": 17.55, "Ge_sv_GW and Y_sv_GW at 900 eV": 18.01}, "error_in_%": {"Ge and Y_sv at 400 eV": -8.3, "Ge_d and Y_sv at 400 eV": -1.3, "Ge_sv_GW and Y_sv_GW at 900 eV": 1.3}}, {"distance_Å": 1.6, "all_electrons_eV": 11.15, "VASP_eV": {"Ge and Y_sv at 400 eV": 10.84, "Ge_d and Y_sv at 400 eV": 10.83, "Ge_sv_GW and Y_sv_GW at 900 eV": 11.24}, "error_in_%": {"Ge and Y_sv at 400 eV": -2.7, "Ge_d and Y_sv at 400 eV": -2.9, "Ge_sv_GW and Y_sv_GW at 900 eV": 0.8}}, {"distance_Å": 1.8, "all_electrons_eV": 3.532, "VASP_eV": {"Ge and Y_sv at 400 eV": 3.729, "Ge_d and Y_sv at 400 eV": 3.417, "Ge_sv_GW and Y_sv_GW at 900 eV": 3.576}, "error_in_%": {"Ge and Y_sv at 400 eV": 5.6, "Ge_d and Y_sv at 400 eV": -3.3, "Ge_sv_GW and Y_sv_GW at 900 eV": 1.2}}, {"distance_Å": 2.0, "all_electrons_eV": -0.095, "VASP_eV": {"Ge and Y_sv at 400 eV": 0.016, "Ge_d and Y_sv at 400 eV": -0.079, "Ge_sv_GW and Y_sv_GW at 900 eV": -0.06}}, {"distance_Å": 2.2, "all_electrons_eV": -1.791, "VASP_eV": {"Ge and Y_sv at 400 eV": -1.744, "Ge_d and Y_sv at 400 eV": -1.76, "Ge_sv_GW and Y_sv_GW at 900 eV": -1.759}}]}, "notes_on_the_results": {"doubts": ["At 1.6 Å a coupled-cluster amplitude is over 0.25, so one determinant describes the pair poorly, and MP2 and CCSD(T) are less sure there."]}, "run_times": ["a free atom's levels in PySCF, in r²SCAN and then Hartree–Fock, to choose its frozen core, 2 runs (1 atoms): 3 to 4 s each on 16 vCPUs (AMD EPYC).", "all-electron runs of a free atom in PySCF: a search of its configurations in r²SCAN, and then LDA, PBE0, ωB97M-V, Hartree–Fock, MP2 and CCSD(T), 2 runs (1 atoms): 18 to 101 s each on 16 vCPUs (AMD EPYC).", "all-electron runs of the pair at each distance in PySCF: a search of its configurations in r²SCAN, and then LDA, PBE0, ωB97M-V, Hartree–Fock, MP2 and CCSD(T) (2 atoms): 2,661 s on 32 vCPUs (AMD EPYC).", "a search of the pair's configurations, in all-electron Hartree–Fock in PySCF (2 atoms): 2,380 s on 16 vCPUs (AMD EPYC).", "all-electron runs of a free atom in PySCF, from each high-spin filling of its s and d orbitals: r²SCAN, LDA, PBE0, ωB97M-V, Hartree–Fock, MP2 and CCSD(T) (1 atoms): 120 s on 16 vCPUs (AMD EPYC).", "all-electron r²SCAN single points without spin in PySCF, of the pair and its atoms (2 atoms): 143 s on 16 vCPUs (AMD EPYC)."]}